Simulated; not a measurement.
{"formula": "Cs2Pu3O6", "space_group": "C2/m", "property": "orbital make-up of the electronic states", "method": {"name": "r²SCAN+U (U = 1 eV on Pu), with Löwdin's projections of the states", "program": "dft", "known_error": "We haven't tested it with a U on an f shell, and without a U another choice of orbitals often changes a share by 10 to 60% of itself, and typically moves a centre by 0.1 eV, or by 0.3 for an early metal's d and 0.7 for a metal's p."}, "notes": ["The DFT code projects the states on free atoms' orbitals, made orthogonal by Löwdin's method, and our own script averages over energy, so counts and shares are approximate.", "A shell's centre is the mean energy of the middle 80% of its filled states, over all its element's atoms, and its marks are the means around their 10% and 90% points. Its count includes its share of the bonds, so a formally empty shell has one too.", "What a shell has below the lowest energy that is counted, as in the 2s bands of N, O and F, is left out, so its count can be short.", "Energies are from the valence-band top, and states are counted down to −12 eV, or −17 for Cs 5p. A shell may have gaps between its marks, so its centre is a mean and needn't be a level. Weight in a distant band can pull a mark far out, and the centre too.", "The U lowers the filled states of the shell that it acts on and raises the empty ones, so these figures depend on its size.", "In reality the 5f states of Pu are much changed by spin–orbit coupling and by correlation, which are left out, so their figures are only a rough guide.", "The shares of the highest filled and the lowest empty state are means over any states that are degenerate with them. Those within 0.3 eV can differ, since a flatter band nearby can outweigh that state.", "The rest of the states lies in shells that aren't named, such as most elements' outer s, or in no orbital, as between the atoms. Most metals' empty p shells aren't projected on, so their neighbours' counts and shares take in part of that weight.", "The empty d shell of Cs isn't projected on, so the other atoms' shares take in part of that weight.", "The d shell of Pu is wide enough to take in part of the neighbours' states, so its weight in the filled states can be too high.", "These states are calculated without spin–orbit coupling, which would split Cs 5p.", "The remaining notes are on the crystal's structure and ground state.", "The ground state's two gaps alone don't show whether spin–orbit coupling has inverted the bands.", "r²SCAN+U can choose the wrong magnetic order, or give one to a crystal that really has none."], "caution": "The crystal's structure or ground state is in some doubt; see the notes after the results.", "structure": {"cell": {"a": 6.255, "b": 10.772, "c": 7.267, "beta": 106.61}, "sites": [["Cs", "4g", 0, 0.168, 0], ["Pu", "2c", 0, 0, 0.5], ["Pu", "4h", 0, 0.3342, 0.5], ["O", "4i", 0.2596, 0, 0.3431], ["O", "8j", 0.2104, 0.1658, 0.6554]], "relaxed_in": "r²SCAN+U (U = 1 eV on Pu)", "starting_structure": "a calculated one from the Alexandria database"}, "values": {"filled_shells": {"Cs 5p": {"electrons_per_atom": 5.9, "centre_eV": -10.08, "lower_mark_eV": -10.9, "upper_mark_eV": -9.3}, "Pu 6d": {"electrons_per_atom": 1.3, "centre_eV": -4.4, "lower_mark_eV": -6.0, "upper_mark_eV": -3.1}, "Pu 5f": {"electrons_per_atom": 5.1, "centre_eV": -1.29, "lower_mark_eV": -3.7, "upper_mark_eV": -0.2}, "O 2p": {"electrons_per_atom": 4.8, "centre_eV": -3.89, "lower_mark_eV": -4.9, "upper_mark_eV": -2.9}}, "shares_within_0.3_eV_of_the_valence_band_top_percent": {"Pu 5f": 90, "O 2p": 6, "Pu 6d": 2, "the rest": 1}, "shares_within_0.3_eV_of_the_conduction_band_bottom_percent": {"Pu 5f": 81, "O 2p": 11, "Pu 6d": 4, "the rest": 4}, "shares_of_the_highest_filled_state_percent": {"Pu 5f": 88, "O 2p": 8, "Pu 6d": 2, "the rest": 2}, "shares_of_the_lowest_empty_state_percent": {"Pu 5f": 83, "Pu 6d": 7, "O 2p": 7, "the rest": 3}, "other_spins_edge_below_the_valence_band_top_eV": 2.84, "other_spins_edge_above_the_conduction_band_bottom_eV": 1.17, "top_and_bottom_have_opposite_spins": false}, "ground_state": {"method": "r²SCAN+U", "program": "dft", "energy_above_hull_meV_per_atom": 17, "magnetic_order": "ferromagnetic", "kind_of_order_is_decided_in_this_method": false}, "notes_on_the_results": {"notes": ["The highest energy at which Cs 5p holds most of the states is −9.28 eV, and the next band begins 3.70 eV above that.", "The remaining notes are on the crystal's structure and ground state.", "The ground state's moments on plutonium are the spins alone, without the orbital moments that spin–orbit coupling brings. The real moments on plutonium, and their order, may be quite different, or they may vanish.", "The magnetic order is undecided, since the lowest states are too close to rank with confidence.", "An order of the f orbitals strains the crystal by up to 0.3% and shifts atoms by up to 0.01 Å, which is averaged out in the structure that is given.", "The electrons with a U may settle in several states, and this is the lowest that a search found in this cell."]}, "run_times": {"this_property": ["r²SCAN+U single point with density of states (11 atoms, 180 k-points, 968-point k-mesh for the density of states, spin-polarised): 4.0 min on 16 vCPUs (Intel Xeon)."]}}